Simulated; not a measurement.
{"formula": "Rb2Ga2P2S9", "space_group": "Pmn2_1", "property": "piezoelectric response", "method": {"name": "r²SCAN+rVV10, from the Berry phases and stresses of strained cells, the Born charges and the vibrations at Γ, at 0 K, with the response to a field in r²SCAN", "program": "dft", "known_error": "In our tests of r²SCAN on three crystals like wurtzite, d₃₃ was 2 to 20% from the measured one, and a soft crystal's coefficients, or those whose electrons' and atoms' parts largely cancel, can be much further off."}, "notes": ["The coefficients are the independent ones of one domain, in Voigt's notation, with x along a and y in the plane of a and b. e is for a held strain, and d for a free crystal. Both change sign in the inverted crystal.", "The remaining notes are on the crystal's structure and ground state.", "The gap in r²SCAN+rVV10 is typically 20 to 30% too narrow, by our tests."], "caution": "Some of these results are doubtful; see the notes after them.", "structure": {"cell": {"a": 7.06, "b": 11.841, "c": 9.64}, "sites": [["Rb", "2a", 0, 0.0988, 0], ["Rb", "2a", 0, 0.6135, 0.3413], ["Ga", "4b", 0.2422, 0.2967, 0.3019], ["P", "2a", 0, 0.0563, 0.4227], ["P", "2a", 0, 0.3125, 0.6179], ["S", "2a", 0, 0.1328, 0.6222], ["S", "2a", 0, 0.3468, 0.8176], ["S", "2a", 0, 0.3587, 0.1744], ["S", "2a", 0, 0.6486, 0.6898], ["S", "2a", 0, 0.8945, 0.468], ["S", "4b", 0.242, 0.1005, 0.3171], ["S", "4b", 0.2422, 0.3718, 0.5238]], "relaxed_in": "r²SCAN+rVV10", "starting_structure": "a measured one from the Crystallography Open Database"}, "values": {"largest_longitudinal_e_C_per_m2": 0.06, "largest_longitudinal_d_pC_per_N": null, "largest_shear_d_pC_per_N": null, "size_of_hydrostatic_d_pC_per_N": 0.5, "largest_longitudinal_g_mV_m_per_N": null, "largest_thickness_coupling_k2_percent": 0.3, "largest_shear_thickness_coupling_k2_percent": null, "largest_clamped_film_e31f_C_per_m2": 0.15, "largest_harvesting_figure_GPa": 0.39, "e_C_per_m2": {"e15": -0.08, "e24": -0.07, "e31": -0.03, "e32": -0.04, "e33": 0.05}, "d_pC_per_N": null, "elastic_constants_GPa": {"C11": 62.6, "C12": 6.1, "C13": 9.6, "C22": 28.0, "C23": 7.7, "C33": 37.3, "C44": 6.4, "C55": 3.3, "C66": 3.6}}, "ground_state": {"method": "r²SCAN+rVV10", "program": "dft", "energy_above_hull_meV_per_atom": 0, "magnetic_order": "none"}, "notes_on_the_results": {"notes": ["Strain coefficients, for a free crystal, as calculated but too unsure to count: d₁₅ = −24.1, d₂₄ = −10.4, d₃₁ = −0.5, d₃₂ = −1.9 and d₃₃ = 1.9 pC/N.", "The longitudinal e is largest in size along (x, y, z) = (0.86, 0.00, 0.51), at −0.06 C/m². Of that, +0.27 comes from the electrons with the atoms held, and −0.33 from the atoms' shifts.", "A plate's most nearly longitudinal thickness vibration has a coupling k² of up to 0.3%, with the plate's normal along (x, y, z) = (0.44, 0.74, 0.51). Along it, the static permittivity with the cell held is 6.3, and the stiffness against stretching is 24 GPa. A shear thickness vibration's k² is too unsure to count as a result, since a small error in the forces would change it by more than a quarter.", "In a film that its substrate holds in the plane, the transverse coefficient e₃₁,f, which is the charge on its faces for a stretch in the plane, is up to 0.15 C/m² in size, with the film's normal along (x, y, z) = (0.95, 0.00, 0.32). With that normal, e₃₁,f is +0.15 C/m² for a stretch along (x, y, z) = (−0.32, 0.00, 0.95), against +0.01 for one across that. Of the +0.15, −0.51 comes from the electrons with the atoms held, and +0.66 from the atoms' shifts. The harvesting figure e₃₁,f²/ε is up to 0.39 GPa, with the normal along (x, y, z) = (0.95, 0.00, 0.33), where the film's relative permittivity is 6.3.", "The strain coefficients d are too unsure to count one by one, since together they would change by more than a quarter with C₁₁, C₂₂, … C₆₆ each 1 GPa stiffer and the vibrations stiffer by their likely error. Most of that change comes from the elastic constants. So stiffened, the largest longitudinal d would be 5.3 pC/N, a plate's largest voltage coefficient g would be 97.5 mV m/N and the largest shear coefficient would be 14.2 pC/N. The hydrostatic coefficient, which is the polarisation that an equal pressure on all sides gives, is less sensitive, and is 0.5 pC/N in size. For a field along the polar axis, in whichever sense gives the larger result, the least of the three principal strain coefficients is −1.9 pC/N.", "No total e here reaches 0.1 C/m², and two programs' values can differ by 0.02 C/m², so e and the figures that follow from it are rough.", "Those oversensitive figures came out as follows: the shear k² 3.4%, the largest longitudinal d 9.1 pC/N, a plate's largest g 162.9 mV m/N and the largest shear coefficient 24.1 pC/N."]}, "run_times": {"this_property": ["r²SCAN+rVV10 finite-difference Γ-point phonons with their ground state (30 atoms, 24 k-points): 11 min on 16 vCPUs (Intel Xeon).", "r²SCAN DFPT permittivity and Born charges with their ground state (30 atoms, 24 k-points, further k-points of its own for the field's response): 3.9 min on 16 vCPUs (Intel Xeon).", "r²SCAN+rVV10 single point with Berry-phase polarisation, 7 runs (30 atoms, 36 k-points): 9 to 29 s each on 16 vCPUs, summing to 2.0 min.", "Together these used 4.4 vCPU-hours."]}}